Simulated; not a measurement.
{"defect": "a vacancy of Si", "passivant": "2 H", "place": "1.0 Å into the Si from interface 1, Si(001) under Si₄O₅N₂", "stack": "Si₄O₅N₂ on Si(001)", "series": ["H at one Si vacancy (at Si110, a vacancy of Si) in a stack of Si₄O₅N₂ on Si(001), by the number of passivating atoms"], "model": "The clean cell has 236 atoms and is 11.5 × 11.5 Å in the plane. It repeats 18 Å of Si and 11 Å of amorphous Si₄O₅N₂, with no vacuum. In the plane the Si has r²SCAN's lattice constant (a = 5.444 Å). The film is one small, fully bonded network of about 2.4 g/cm³, which stands in for the glass. The channel's atoms with one, two and three bonds to O or N number 4, 4 and 1 at interface 1, and 4, 5 and 3 at interface 2. The cell is one of 48 networks that were annealed by switching bonds under a model of springs, with six H atoms on chosen sorts of site. The learned potential PET-MAD relaxed the lowest, and r²SCAN chose among eight for a low energy, a clean gap, a small field in the channel and a usual density. The cell was aged until 47 anneals and pushes with PET-MAD proposed nothing that r²SCAN put 0.01 eV lower. r²SCAN then relaxed its atoms and its period. A real interface has many local structures, and this is only one.", "method": "Plane-wave PAW DFT in our DFT code, with waves that fade out about a cutoff of 510 eV and end at 561, the one k-point (¼, ¼, ¼) and 0.01 eV of Gaussian smearing. The meta-GGA r²SCAN and the screened hybrid HSE06 each relaxed all the atoms, at a fixed lattice. The learned potential PET-MAD, which knows no charge, relaxed 70 starts of the bare defect and 56 with the passivant, and proposed their forms. Rough neutral single points, and then the relaxed states' orbitals, suggested which charges could be stable with the Fermi level between about -1.6 and 2.7 eV on HSE06's scale below. No charge past ±4 was tried, nor past ±2 in a cell that differs from the clean one only by an O atom or an added H. r²SCAN relaxed the likeliest forms, and any that were built by rule, with the charge +2, +1, 0, −1, −2, −3 or −4 when bare and +4, +3, +2, +1, 0, −1 or −2 with the passivant. In each charge that the bare defect or the passivated one held, it also relaxed any new form among the lowest two that another learned potential found from those forms and 32 or more distortions. For the bare and the passivated defect that search had two rounds, whose starts and forms are counted together, repeats included. The second had more and other distortions, and handed up to twice as many forms to r²SCAN. HSE06 relaxed the lowest of them, and further starts. Each charge's lowest state was then solved again with a free spin and a search for lower electronic states. A charge counts only if it stays at the defect, and its periodic images are removed by this study's own solution of Komsa and Pasquarello's model for layered dielectrics. The single points are only of the charges that HSE06 holds. So small a cell can't show a shallow level. A layer's band edges are calculated apart, in the same functional on a k-mesh, and lined up by the potential at its inner atoms. They are the bulk material's, and lack a thin layer's confinement, though a monolayer's are those of the lone sheet. A crystal's have r²SCAN's shift from spin–orbit coupling, which nothing else has, and a glass's lie in the tails of its bands. No energy has vibrations or temperature.", "known_errors": "Against 10 measured activation energies of H₂'s reaction with dangling bonds and of the H's loss, with zero-point terms, HSE06 was 0.35 eV off on average (16% of their size). That missed our marks, but beat predicting no change between like cases. The others' mean misses were: HISS 0.36 eV (17%), r²SCAN 0.39 eV (18%). At the Si and Ge of a channel, its barriers counted from H₂ in the gas were on average 0.33 eV too low (21%), and its energies to free an H atom 0.48 eV too high (18%). Some of the measured barriers count from H₂ dissolved in the oxide, which could move that first error by 0.1 eV (6%) either way. Those are all in Si, SiGe, SiC or SiO₂, and no other material's, passivant's or step's energy was checked. r²SCAN's anharmonic X–H stretches were on average 2.6% from 12 measured ones, some of them on free surfaces. That failed our check, as it did no better between like cases than predicting no change. Against 10 measured levels of dangling bonds at Si and SiC under SiO₂, HSE06 was 0.58 eV off on average (28% of the gap). That failed our check, as it did no better between like cases than predicting no change. On Si its +1/0 levels were on average 0.31 eV too low (28%), and its 0/−1 levels 0.13 eV too high (12%). On SiC those of a C adatom over a second-layer C, which may not be the measured centre, were 2.01 eV too high (62%). Against 46 measured levels of main-group defects in bulk crystals, placed in the middle of such stacks' channels, HSE06 gave a value for 43, and was 0.13 eV off on average (7% of the gap). That missed our marks, but beat predicting no change between like cases. Against 24 measured levels of transition metals placed likewise, HSE06 was 0.18 eV off on average (13% of the gap). That passed our check. Against 9 measured levels in insulators, which are less surely assigned, HSE06 gave a value for 7, and was 0.54 eV off on average (8% of the insulator's calculated gap), mostly too low. That missed our marks, but beat predicting no change between like cases. Against 36 measured valence offsets at insulators, HSE06 was 0.73 eV off on average (36% of their size), mostly too low. That missed our marks, but beat predicting no change between like cases. HSE06's isotropic hyperfine couplings were a median of 22% from 9 measured ones. That missed our marks, but beat predicting no change between like cases. A 4×4 k-mesh moved r²SCAN's formation energies of seven defects by up to 0.03 eV (about 1%) in a stack on Si that is 12 Å wide, and a Si vacancy's by 0.18 eV (about 5%) in one of 11 Å. The search for forms had one round unless the method says two, and it can miss a lower one, above all in a glass. After one round, a harder search put some charge over 0.1 eV lower in r²SCAN in 18 of 70 random defects, by 0.55 eV on average (19% of those formation energies) and up to 1.3. After two, a third round did so in 8 of 50 others, by 0.47 eV on average (23% of those formation energies) and up to 1.0. A state with fewer than two unpaired electrons had our DFT code's light search for lower electronic states, and its standard one lowered none of 180 such states. In 139 defects, VASP's r²SCAN levels on the same structures differed by 0.02 eV on average (0.8% of the first layer's HSE06 gap). In 73 cases drawn at random, a wider search from another seed found a passivated form over 0.1 eV lower in r²SCAN for 21, by up to 3.44 eV (74% of its binding energy). In 69 cases, VASP's r²SCAN binding energy on the same structures differed by 0.03 eV on average (0.5%).", "notes": ["The lone interstitial: In HSE06's charge +1 it brings the new bonds Si75–H237 and Si84–H237. In HSE06's charge −1 it brings the new bond Si75–H237.", "At a level outside the gap of Si, one of the two charges would in time give its carrier to those bands. It stays at the defect here, since this thin cell's gap is wider or its own atoms hold it.", "Bare: In r²SCAN charge −1 lies 0.47 eV lower, by its relaxation alone, once the defect has moved to a site nearby, which isn't counted here.", "Bare: In r²SCAN charge −2 lies 0.80 eV lower, by its relaxation alone, once the defect has moved to a site nearby, which isn't counted here.", "Bare: In HSE06's charge +2 the defect's rebonding has left Si116 short of a bond, about 4 Å away and 1.1 Å into the Si from interface 1, Si(001) under Si₄O₅N₂. A carrier on such an atom counts as staying at the defect, but the place given and the model of the images don't follow it there. ", "With the passivant: In HSE06 these atoms have left their sites in the clean stack, by up to 2.2 Å: in charge 0, O224. The energies and levels of such a charge include that rearrangement.", "With the passivant: In charge +2 the atoms ended in different forms in HSE06 and r²SCAN, so part of their difference is one of structure.", "The interstitial H that some binding energies count from isn't at the named place in every charge. In HSE06 its charge −1 lies 7.4 Å into the Si.", "Bare: In a separate study of the same states, a cell of twice the area moved HSE06's level −1/−2 by -0.14 eV (12% of the gap). So the levels aren't converged to better than that."], "conventions": "Edges, levels and orbitals count from each functional's own valence edge of Si, where that layer comes nearest to the bare defect, though a lone interstitial inside that layer counts from the edge at its own place. A built-in field makes that edge vary with depth, which moves any energy that changes the charge. A binding energy is what it takes to remove the passivant, and a reaction energy is negative where passivation gives energy off. An energy at an edge or at mid-gap has the Fermi level there in Si, and each defect in its lowest held charge. Atoms keep their numbers in the clean stack, added ones follow those, and z runs across the layers. Each near atom is at its periodic image nearest the defect, so a bond may cross the cell's edge. An IAO charge is an atom's charge in our DFT code's intrinsic atomic orbitals.", "band_edges_eV": {"HSE06": {"Si": {"valence": 0.0, "conduction": 1.13}, "amorphous Si₄O₅N₂": {"valence": -2.5, "conduction": 3.51}}, "HISS": {"Si": {"valence": 0.0, "conduction": 1.41}, "amorphous Si₄O₅N₂": {"valence": -2.82, "conduction": 4.04}}, "TASK": {"Si": {"valence": 0.0, "conduction": 1.0}, "amorphous Si₄O₅N₂": {"valence": -2.38, "conduction": 4.25}}, "r²SCAN": {"Si": {"valence": 0.0, "conduction": 0.76}, "amorphous Si₄O₅N₂": {"valence": -2.1, "conduction": 2.94}}, "G₀W₀ from HSE06, in the bulk crystal, on HSE06's scale, with no like correction to the defect's levels": {"known_error": "G₀W₀'s edges aren't shown to be better than the hybrids'. It has no vertex terms or vibrations, its gap of Si is 1.41 eV, or 26% over the 1.12 measured at room temperature, and a start from r²SCAN made seven crystals' gaps 6 to 15% narrower.", "Si": {"valence": -0.55, "conduction": 0.86}}}, "binding_energy_eV": {"against 2 free H atoms": {"with both in charge +2": {"HSE06": 5.68, "HISS": 5.97, "r²SCAN": 5.28}, "with both in charge +1": {"HSE06": 5.62, "HISS": 5.83, "r²SCAN": 5.61}, "with both in charge 0": {"HSE06": 6.42, "HISS": 6.78, "r²SCAN": 6.48}, "with both in charge −1": {"HSE06": 5.95, "HISS": 6.19, "r²SCAN": 5.94}, "with both in charge −2": {"HSE06": 5.87, "HISS": 6.24, "r²SCAN": 5.93}, "at the valence edge": {"HSE06": 6.02, "HISS": 6.08, "r²SCAN": 6.3}, "at mid-gap": {"HSE06": 6.42, "HISS": 6.78, "r²SCAN": 6.48}, "at the conduction edge": {"HSE06": 6.42, "HISS": 6.78, "r²SCAN": 6.48}}, "against 2 separate atoms of interstitial H, as found at one place 5.5 Å into the Si": {"at the valence edge, where HSE06 gives that the charge +1": {"HSE06": 2.91, "r²SCAN": 3.46}, "at mid-gap, where HSE06 gives that the charge +1": {"HSE06": 4.43, "r²SCAN": 4.39}, "at the conduction edge, where HSE06 gives that the charge −1": {"HSE06": 4.38, "r²SCAN": 4.52}}}, "reaction_energy_at_mid-gap_eV": {"exchanging atoms with H₂ molecules": {"HSE06": -1.89, "HISS": -2.26, "r²SCAN": -1.81}}, "effect on the gap of Si": {"bare, it has a deep level in the gap; with the passivant, it is neutral across the gap": ["HSE06", "HISS", "TASK", "r²SCAN"]}, "lowest_held_charges_as_the_Fermi_level_rises_through_that_gap": {"bare": {"HSE06": ["+1", "0"], "HISS": ["+1", "0"], "TASK": ["+1", "0"], "r²SCAN": ["+1", "0"]}, "passivated": {"HSE06": ["0"], "HISS": ["0"], "TASK": ["0"], "r²SCAN": ["0"]}}, "charge_transition_levels_eV": {"bare": {"+2/+1": {"HSE06": -0.19, "HISS": -0.22, "TASK": -0.5, "r²SCAN": -0.28}, "+1/0": {"HSE06": 0.4, "HISS": 0.7, "TASK": 0.18, "r²SCAN": 0.17}, "0/−1": {"HSE06": 1.36, "HISS": 1.56, "TASK": 1.15, "r²SCAN": 1.06}}, "passivated": {"+2/+1, which are never the lowest together in HSE06": {"HSE06": -0.13, "HISS": -0.08, "TASK": -0.3, "r²SCAN": -0.61}, "+2/0": {"HSE06": -0.27, "HISS": -0.17, "TASK": -0.65, "r²SCAN": -0.65}, "+1/0, which are never the lowest together in HSE06": {"HSE06": -0.4, "HISS": -0.25, "TASK": -1.0, "r²SCAN": -0.69}, "0/−1, which are never the lowest together in HSE06": {"HSE06": 1.83, "HISS": 2.15, "TASK": 1.82, "r²SCAN": 1.59}, "0/−2": {"HSE06": 1.67, "HISS": 2.01, "TASK": 1.63, "r²SCAN": 1.39}, "−1/−2, which are never the lowest together in HSE06": {"HSE06": 1.51, "HISS": 1.88, "TASK": 1.44, "r²SCAN": 1.19}}}, "agreement_of_the_functionals": {"spread_of_the_binding_energy_at_mid-gap": "0.36 eV, or 6% of HSE06's binding energy", "all_give_the_reaction_with_the_elements_one_sign": true}, "bare_at_mid-gap_in_HSE06": [{"charge": "0", "net_spin_moment_mu_B": 0, "atoms": [{"atom": "O224", "bonds_angstrom": {"Si169": 1.643, "Si101": 1.722}, "bond_angles_degrees": [173.1], "iao_charge": -0.89, "iao_charge_in_the_clean_stack": -0.91}, {"atom": "Si101", "bonds_angstrom": {"O224": 1.722, "Si116": 2.364, "Si91": 2.402, "Si92": 2.513}, "bond_angles_degrees": [86.6, 97.9, 102.7, 104.5, 115.5, 141.0], "iao_charge": 0.48, "iao_charge_in_the_clean_stack": -0.12}, {"atom": "Si102", "bonds_angstrom": {"Si95": 2.353, "Si94": 2.389, "Si111": 2.407}, "bond_angles_degrees": [90.7, 100.8, 112.0], "iao_charge": -0.28, "iao_charge_in_the_clean_stack": -0.08}, {"atom": "Si109", "bonds_angstrom": {"O222": 1.618, "H119": 1.667, "Si105": 2.356, "Si100": 2.357}, "bond_angles_degrees": [96.3, 96.5, 97.5, 111.9, 118.4, 125.5], "iao_charge": 0.79, "iao_charge_in_the_clean_stack": 0.55}], "distances_across_the_defect_angstrom": {"O224–Si101": 1.72, "O224–Si102": 3.25, "Si101–Si102": 3.4, "Si102–Si109": 4.55, "Si101–Si109": 4.57, "O224–Si109": 4.84}, "new_bonds_angstrom": {"Si101–O224": 1.72, "Si109–H119": 1.67}, "largest_move_of_a_host_atom_angstrom": {"within 5 Å": 0.97, "beyond": 0.33}, "localised_orbitals": [{"eV": 0.1, "spin": "both", "filling": 1.0, "share_on_the_near_atoms": 0.59, "largest_shares": {"Si102": 0.3, "Si101": 0.05, "Si111": 0.05}}], "included_correction_for_periodic_images_eV": 0.0}], "passivated_in_HSE06": [{"charge": "+2", "net_spin_moment_mu_B": 0, "atoms": [{"atom": "H237", "bonds_angstrom": {"O224": 0.978}, "iao_charge": 0.37}, {"atom": "H238", "bonds_angstrom": {"Si102": 1.489}, "iao_charge": -0.06}, {"atom": "O224", "bonds_angstrom": {"H237": 0.978, "Si169": 1.63}, "bond_angles_degrees": [112.8], "iao_charge": -0.87, "iao_charge_in_the_clean_stack": -0.91}, {"atom": "Si101", "bonds_angstrom": {"Si92": 2.284, "Si91": 2.312, "Si116": 2.319}, "bond_angles_degrees": [105.1, 120.3, 125.6], "iao_charge": 0.17, "iao_charge_in_the_clean_stack": -0.12}, {"atom": "Si102", "bonds_angstrom": {"H238": 1.489, "Si95": 2.371, "Si94": 2.377, "Si111": 2.394}, "bond_angles_degrees": [95.8, 105.2, 107.2, 109.0, 115.1, 121.9], "iao_charge": 0.06, "iao_charge_in_the_clean_stack": -0.08}, {"atom": "Si109", "bonds_angstrom": {"O222": 1.612, "H119": 1.664, "Si105": 2.36, "Si100": 2.383}, "bond_angles_degrees": [93.8, 98.7, 98.8, 111.9, 117.5, 126.1], "iao_charge": 0.81, "iao_charge_in_the_clean_stack": 0.55}], "distances_across_the_defect_angstrom": {"O224–Si101": 3.26, "O224–Si102": 3.69, "Si101–Si102": 4.23, "Si102–Si109": 4.75, "Si101–Si109": 4.87, "O224–Si109": 5.02}, "new_bonds_angstrom": {"Si102–H238": 1.49, "Si109–H119": 1.66, "O224–H237": 0.98}, "largest_move_of_a_host_atom_angstrom": {"within 5 Å": 1.01, "beyond": 0.13}, "localised_orbitals": [{"eV": 0.05, "spin": "both", "filling": 0.0, "share_on_the_near_atoms": 0.59, "largest_shares": {"Si101": 0.39}}], "included_correction_for_periodic_images_eV": 0.22}, {"charge": "+1", "net_spin_moment_mu_B": 1, "atoms": [{"atom": "H237", "bonds_angstrom": {"O224": 0.977}, "iao_charge": 0.38}, {"atom": "H238", "bonds_angstrom": {"Si102": 1.485}, "iao_charge": -0.05}, {"atom": "O224", "bonds_angstrom": {"H237": 0.977, "Si169": 1.618}, "bond_angles_degrees": [114.6], "iao_charge": -0.86, "iao_charge_in_the_clean_stack": -0.91}, {"atom": "Si101", "bonds_angstrom": {"Si116": 2.299, "Si92": 2.3, "Si91": 2.324}, "bond_angles_degrees": [100.6, 113.7, 118.9], "iao_charge": -0.08, "iao_charge_in_the_clean_stack": -0.12}, {"atom": "Si102", "bonds_angstrom": {"H238": 1.485, "Si95": 2.375, "Si94": 2.381, "Si111": 2.387}, "bond_angles_degrees": [96.5, 106.0, 106.4, 109.5, 113.9, 122.2], "iao_charge": 0.06, "iao_charge_in_the_clean_stack": -0.08}, {"atom": "Si109", "bonds_angstrom": {"O222": 1.618, "H119": 1.672, "Si105": 2.359, "Si100": 2.383}, "bond_angles_degrees": [94.4, 98.1, 98.7, 111.7, 117.2, 126.8], "iao_charge": 0.81, "iao_charge_in_the_clean_stack": 0.55}], "distances_across_the_defect_angstrom": {"O224–Si101": 3.08, "O224–Si102": 3.7, "Si101–Si102": 4.01, "Si101–Si109": 4.67, "Si102–Si109": 4.75, "O224–Si109": 5.03}, "new_bonds_angstrom": {"Si102–H238": 1.49, "Si109–H119": 1.67, "O224–H237": 0.98}, "largest_move_of_a_host_atom_angstrom": {"within 5 Å": 0.99, "beyond": 0.13}, "hirshfeld_spins": {"Si101": 0.52}, "hyperfine_couplings_MHz": [{"atom": "Si101", "isotope": "Si-29", "isotropic": -288.9, "principal_values": [-425.8, -220.9, -220.0]}, {"atom": "Si89", "isotope": "Si-29", "isotropic": -35.6, "principal_values": [-47.3, -30.3, -29.2]}, {"atom": "Si88", "isotope": "Si-29", "isotropic": -27.5, "principal_values": [-36.7, -23.4, -22.3]}, {"atom": "O224", "isotope": "O-17", "isotropic": -24.1, "principal_values": [-28.0, -22.2, -22.1]}], "localised_orbitals": [{"eV": 0.98, "spin": "down", "filling": 0.0, "share_on_the_near_atoms": 0.51, "largest_shares": {"Si101": 0.31, "Si92": 0.05, "Si89": 0.05}}], "included_correction_for_periodic_images_eV": 0.08}, {"charge": "0", "net_spin_moment_mu_B": 0, "atoms": [{"atom": "H237", "bonds_angstrom": {"Si169": 1.458}, "iao_charge": -0.18}, {"atom": "H238", "bonds_angstrom": {"Si109": 1.483}, "iao_charge": -0.12}, {"atom": "O224", "bonds_angstrom": {"Si102": 1.691, "Si101": 1.693}, "bond_angles_degrees": [146.1], "iao_charge": -0.87, "iao_charge_in_the_clean_stack": -0.91}, {"atom": "Si101", "bonds_angstrom": {"O224": 1.693, "Si92": 2.345, "Si91": 2.346, "Si116": 2.448}, "bond_angles_degrees": [92.0, 104.0, 104.3, 111.1, 115.4, 130.4], "iao_charge": 0.5, "iao_charge_in_the_clean_stack": -0.12}, {"atom": "Si102", "bonds_angstrom": {"O224": 1.691, "Si95": 2.367, "Si94": 2.372, "Si111": 2.627}, "bond_angles_degrees": [89.9, 102.8, 105.0, 109.7, 111.9, 134.8], "iao_charge": 0.53, "iao_charge_in_the_clean_stack": -0.08}, {"atom": "Si109", "bonds_angstrom": {"H238": 1.483, "O222": 1.637, "Si105": 2.371, "Si100": 2.392}, "bond_angles_degrees": [102.8, 103.9, 106.9, 107.1, 110.0, 124.7], "iao_charge": 0.67, "iao_charge_in_the_clean_stack": 0.55}, {"atom": "Si169", "bonds_angstrom": {"H237": 1.458, "O223": 1.651, "O206": 1.682, "N129": 1.769}, "bond_angles_degrees": [100.6, 103.7, 107.4, 109.0, 115.3, 120.4], "iao_charge": 1.49, "iao_charge_in_the_clean_stack": 1.75}], "distances_across_the_defect_angstrom": {"O224–Si102": 1.69, "O224–Si101": 1.69, "Si101–Si102": 3.24, "O224–Si109": 3.6, "Si101–Si109": 3.96, "Si102–Si109": 4.09}, "new_bonds_angstrom": {"Si101–O224": 1.69, "Si102–O224": 1.69, "Si109–H238": 1.48, "Si169–H237": 1.46}, "broken_bonds_angstrom": {"Si169–O224": 3.63}, "largest_move_of_a_host_atom_angstrom": {"within 5 Å": 2.16, "beyond": 0.12}, "localised_orbitals": [{"eV": 1.7, "spin": "both", "filling": 0.0, "share_on_the_near_atoms": 0.35, "largest_shares": {"Si102": 0.08, "Si101": 0.08, "Si107": 0.07, "Si111": 0.07}}], "included_correction_for_periodic_images_eV": 0.0, "near_atoms_angstrom": {"H238": [0.09, -1.3, -0.23], "H237": [-0.32, 1.26, 0.82], "O224": [0.36, 0.71, -1.41], "Si101": [-1.24, 0.6, -1.97], "Si169": [0.26, 1.58, 2.12], "Si102": [2.0, 0.68, -1.82], "Si109": [0.24, -2.76, -0.46], "O206": [-0.12, 0.24, 3.06], "O231": [-1.9, -1.47, 1.94], "O223": [1.87, 1.84, 1.89], "N131": [-3.15, 0.78, 0.93], "Si116": [-3.33, 0.28, -0.74], "O222": [0.59, -3.35, 1.02], "Si176": [-1.01, -1.16, 3.27], "Si92": [-1.56, -1.37, -3.19], "Si100": [-1.73, -3.29, -1.71], "Si95": [2.23, -1.2, -3.25], "N129": [-0.27, 3.19, 2.61], "Si105": [2.16, -3.06, -1.81], "Si111": [4.21, 0.0, -0.57], "Si91": [-1.58, 2.59, -3.15], "Si165": [-3.6, 2.08, 1.91], "Si94": [2.27, 2.67, -3.07], "O203": [-2.64, 2.2, 3.26]}}, {"charge": "−1", "net_spin_moment_mu_B": 1, "atoms": [{"atom": "H237", "bonds_angstrom": {"O224": 0.984}, "iao_charge": 0.35}, {"atom": "H238", "bonds_angstrom": {"Si109": 1.486}, "iao_charge": -0.12}, {"atom": "O224", "bonds_angstrom": {"H237": 0.984, "Si169": 1.609}, "bond_angles_degrees": [117.8], "iao_charge": -0.86, "iao_charge_in_the_clean_stack": -0.91}, {"atom": "Si101", "bonds_angstrom": {"Si116": 2.31, "Si92": 2.313, "Si91": 2.327}, "bond_angles_degrees": [97.8, 110.1, 116.3], "iao_charge": -0.1, "iao_charge_in_the_clean_stack": -0.12}, {"atom": "Si102", "bonds_angstrom": {"Si95": 2.375, "Si94": 2.38, "Si111": 2.417}, "bond_angles_degrees": [91.5, 101.3, 113.9], "iao_charge": -0.31, "iao_charge_in_the_clean_stack": -0.08}, {"atom": "Si109", "bonds_angstrom": {"H238": 1.486, "O222": 1.642, "Si105": 2.367, "Si100": 2.396}, "bond_angles_degrees": [102.1, 105.1, 106.4, 107.2, 111.3, 123.3], "iao_charge": 0.67, "iao_charge_in_the_clean_stack": 0.55}], "distances_across_the_defect_angstrom": {"O224–Si101": 2.99, "O224–Si102": 3.31, "Si101–Si102": 3.7, "Si101–Si109": 4.0, "Si102–Si109": 4.06, "O224–Si109": 4.29}, "new_bonds_angstrom": {"Si109–H238": 1.49, "O224–H237": 0.98}, "largest_move_of_a_host_atom_angstrom": {"within 5 Å": 0.44, "beyond": 0.11}, "hirshfeld_spins": {"Si101": 0.43, "Si102": 0.1}, "hyperfine_couplings_MHz": [{"atom": "Si101", "isotope": "Si-29", "isotropic": -393.9, "principal_values": [-504.1, -339.6, -338.0]}, {"atom": "Si102", "isotope": "Si-29", "isotropic": -148.5, "principal_values": [-167.7, -139.8, -138.1]}, {"atom": "Si111", "isotope": "Si-29", "isotropic": -28.5, "principal_values": [-34.8, -26.7, -24.1]}, {"atom": "O224", "isotope": "O-17", "isotropic": -11.5, "principal_values": [-16.2, -9.8, -8.6]}], "localised_orbitals": [{"eV": -0.03, "spin": "up", "filling": 1.0, "share_on_the_near_atoms": 0.41, "largest_shares": {"Si101": 0.11, "Si102": 0.1, "H237": 0.05, "Si89": 0.03}}, {"eV": 0.28, "spin": "down", "filling": 1.0, "share_on_the_near_atoms": 0.6, "largest_shares": {"Si102": 0.24, "H237": 0.09, "Si101": 0.07, "Si94": 0.05}}, {"eV": 0.72, "spin": "up", "filling": 1.0, "share_on_the_near_atoms": 0.62, "largest_shares": {"Si101": 0.21, "Si102": 0.18, "Si111": 0.07, "Si107": 0.06}}, {"eV": 1.76, "spin": "down", "filling": 0.0, "share_on_the_near_atoms": 0.45, "largest_shares": {"Si101": 0.23, "Si102": 0.06, "Si116": 0.04, "Si92": 0.04}}], "included_correction_for_periodic_images_eV": 0.06}, {"charge": "−2", "net_spin_moment_mu_B": 0, "atoms": [{"atom": "H237", "bonds_angstrom": {"O224": 0.983}, "iao_charge": 0.36}, {"atom": "H238", "bonds_angstrom": {"Si109": 1.484}, "iao_charge": -0.11}, {"atom": "O224", "bonds_angstrom": {"H237": 0.983, "Si169": 1.597}, "bond_angles_degrees": [120.2], "iao_charge": -0.85, "iao_charge_in_the_clean_stack": -0.91}, {"atom": "Si101", "bonds_angstrom": {"Si116": 2.308, "Si92": 2.317, "Si91": 2.334}, "bond_angles_degrees": [92.1, 102.7, 109.8], "iao_charge": -0.31, "iao_charge_in_the_clean_stack": -0.12}, {"atom": "Si102", "bonds_angstrom": {"Si95": 2.379, "Si94": 2.393, "Si111": 2.398}, "bond_angles_degrees": [92.1, 99.0, 112.9], "iao_charge": -0.32, "iao_charge_in_the_clean_stack": -0.08}, {"atom": "Si109", "bonds_angstrom": {"H238": 1.484, "O222": 1.649, "Si105": 2.362, "Si100": 2.407}, "bond_angles_degrees": [103.4, 104.6, 106.2, 107.2, 111.0, 123.0], "iao_charge": 0.66, "iao_charge_in_the_clean_stack": 0.55}], "distances_across_the_defect_angstrom": {"O224–Si101": 2.91, "O224–Si102": 3.33, "Si101–Si102": 3.53, "Si101–Si109": 3.85, "Si102–Si109": 4.01, "O224–Si109": 4.37}, "new_bonds_angstrom": {"Si109–H238": 1.48, "O224–H237": 0.98}, "largest_move_of_a_host_atom_angstrom": {"within 5 Å": 0.51, "beyond": 0.15}, "localised_orbitals": [{"eV": 0.45, "spin": "both", "filling": 1.0, "share_on_the_near_atoms": 0.52, "largest_shares": {"Si102": 0.15, "Si101": 0.13, "H237": 0.07, "Si91": 0.04}}, {"eV": 1.44, "spin": "both", "filling": 1.0, "share_on_the_near_atoms": 0.59, "largest_shares": {"Si101": 0.23, "Si102": 0.14, "Si111": 0.07, "Si107": 0.06}}], "included_correction_for_periodic_images_eV": 0.21}], "hydrogen's_vibrations_in_r²SCAN": {"charge": "0", "stretches_with_only_that_bond's_atoms_moving_per_cm": [{"bond": "Si109–H238", "length_angstrom": 1.484, "with_H": {"harmonic": 2211, "anharmonic_fundamental": 2145}, "with_D": {"harmonic": 1591, "anharmonic_fundamental": 1557}}], "harmonic_modes_of_its_H_with_all_other_atoms_held_per_cm": [633, 798, 834, 874, 2179, 2329], "their_zero_point_energy_eV": {"H": 0.474, "D": 0.335}}, "higher_forms_with_the_passivant": {"charge +2": {"HSE06": [{"eV_higher": 0.25, "net_spin_moment_mu_B": 0, "new_bonds_angstrom": {"Si101–O224": 1.77, "Si102–H238": 1.48, "Si109–H119": 1.65, "N131–H237": 1.03}}], "r²SCAN": [{"eV_higher": 0.29, "net_spin_moment_mu_B": 0, "new_bonds_angstrom": {"Si109–H119": 1.68, "N131–H238": 1.05, "O224–H237": 0.98}}, {"eV_higher": 0.43, "net_spin_moment_mu_B": 0, "new_bonds_angstrom": {"Si101–Si102": 2.45, "Si101–O224": 1.67, "Si102–H237": 1.7, "Si109–H238": 1.5, "Si111–H237": 1.71}, "broken_bonds_angstrom": {"Si92–Si101": 2.65, "Si101–Si116": 3.24, "Si102–Si111": 3.16}}, {"eV_higher": 0.98, "net_spin_moment_mu_B": 0, "new_bonds_angstrom": {"Si100–H238": 1.65, "Si101–O224": 1.71, "Si102–H237": 1.48, "Si109–H119": 1.6, "Si109–H238": 1.62}, "broken_bonds_angstrom": {"Si100–Si109": 2.95}}, {"eV_higher": 1.03, "net_spin_moment_mu_B": 0, "new_bonds_angstrom": {"Si101–O224": 1.78, "Si102–H237": 1.48, "Si109–H119": 1.66, "O206–H238": 0.97}}, {"eV_higher": 1.82, "net_spin_moment_mu_B": 0, "new_bonds_angstrom": {"Si92–Si116": 2.44, "Si98–Si116": 2.58, "Si101–Si102": 2.47, "Si101–O224": 1.73, "Si109–H119": 1.68, "N131–H237": 1.04, "N131–H238": 1.04}, "broken_bonds_angstrom": {"Si92–Si101": 2.85, "Si101–Si116": 3.68, "Si116–N131": 3.01}}, {"eV_higher": 3.74, "net_spin_moment_mu_B": 0, "new_bonds_angstrom": {"Si101–O224": 1.8, "Si109–H119": 1.62, "O206–H237": 0.97, "O222–H238": 0.98}}]}, "charge +1": {"HSE06": [{"eV_higher": 0.1, "net_spin_moment_mu_B": 1, "new_bonds_angstrom": {"Si92–Si116": 2.36, "Si101–N131": 1.72, "Si101–O224": 1.64, "Si101–H237": 1.46, "Si102–H238": 1.48, "Si109–H119": 1.67}, "broken_bonds_angstrom": {"Si91–Si101": 3.49, "Si92–Si101": 4.09, "Si116–N131": 2.87}}], "r²SCAN": [{"eV_higher": 0.08, "net_spin_moment_mu_B": 1, "new_bonds_angstrom": {"Si101–H238": 1.49, "Si109–H119": 1.68, "O224–H237": 0.98}}, {"eV_higher": 0.2, "net_spin_moment_mu_B": 1, "new_bonds_angstrom": {"Si101–H238": 1.51, "Si109–H119": 1.67, "O224–H237": 0.96}}, {"eV_higher": 0.4, "net_spin_moment_mu_B": 1, "new_bonds_angstrom": {"Si109–H238": 1.49, "O224–H237": 0.98}}, {"eV_higher": 0.85, "net_spin_moment_mu_B": 1, "new_bonds_angstrom": {"Si109–H119": 1.68, "N131–H238": 1.05, "O224–H237": 0.99}}, {"eV_higher": 1.01, "net_spin_moment_mu_B": 1, "new_bonds_angstrom": {"Si101–O224": 1.78, "Si102–H238": 1.48, "N131–H237": 1.03}}, {"eV_higher": 1.58, "net_spin_moment_mu_B": 1, "new_bonds_angstrom": {"Si101–O224": 1.76, "Si109–H238": 1.49, "O223–H237": 1.0}}, {"eV_higher": 2.06, "net_spin_moment_mu_B": 1, "new_bonds_angstrom": {"Si101–O224": 1.78, "Si102–H237": 1.48, "O206–H238": 0.97}}, {"eV_higher": 4.18, "net_spin_moment_mu_B": 1, "new_bonds_angstrom": {"Si101–O224": 1.79, "O206–H237": 0.97, "O222–H238": 0.97}}]}, "charge 0": {"r²SCAN": [{"eV_higher": 0.09, "net_spin_moment_mu_B": 0, "new_bonds_angstrom": {"Si101–H237": 1.48, "Si102–H238": 1.48, "Si109–H119": 1.51, "Si112–O224": 1.73}, "broken_bonds_angstrom": {"Si112–H119": 2.57}}, {"eV_higher": 0.29, "net_spin_moment_mu_B": 0, "new_bonds_angstrom": {"Si101–O224": 1.72, "Si102–H237": 1.47, "Si109–H238": 1.49}}, {"eV_higher": 1.04, "net_spin_moment_mu_B": 0, "new_bonds_angstrom": {"Si109–H238": 1.49, "O224–H237": 0.98}}, {"eV_higher": 1.09, "net_spin_moment_mu_B": 0, "new_bonds_angstrom": {"Si101–H238": 1.48, "Si109–H119": 1.68, "O224–H237": 0.99}}, {"eV_higher": 1.14, "net_spin_moment_mu_B": 0, "new_bonds_angstrom": {"Si102–H238": 1.48, "Si109–H119": 1.71, "O224–H237": 0.98}}, {"eV_higher": 1.32, "net_spin_moment_mu_B": 0, "new_bonds_angstrom": {"Si100–O222": 1.64, "Si101–O224": 1.72, "Si102–H237": 1.47, "Si109–Si180": 2.41, "Si109–H238": 1.5}, "broken_bonds_angstrom": {"Si100–Si109": 3.1, "Si180–O222": 3.12}}, {"eV_higher": 1.4, "net_spin_moment_mu_B": 0, "new_bonds_angstrom": {"Si101–O224": 1.74, "Si102–H237": 1.76, "Si109–H238": 1.49, "Si111–H237": 1.67}, "broken_bonds_angstrom": {"Si102–Si111": 3.23}}, {"eV_higher": 2.05, "net_spin_moment_mu_B": 0, "new_bonds_angstrom": {"Si109–H119": 1.7, "N131–H238": 1.04, "O224–H237": 1.0}}, {"eV_higher": 3.2, "net_spin_moment_mu_B": 0, "new_bonds_angstrom": {"Si101–O224": 1.87, "Si102–H237": 1.48, "O206–H238": 0.97}}, {"eV_higher": 5.16, "net_spin_moment_mu_B": 0, "new_bonds_angstrom": {"Si101–Si109": 2.56, "Si101–O224": 1.82, "O206–H237": 0.97, "O222–H238": 0.97}, "broken_bonds_angstrom": {"Si109–O222": 2.58}}]}, "charge −1": {"r²SCAN": [{"eV_higher": 0.11, "net_spin_moment_mu_B": 1, "new_bonds_angstrom": {"Si109–H238": 1.48, "O224–H237": 0.98}}, {"eV_higher": 0.47, "net_spin_moment_mu_B": 1, "new_bonds_angstrom": {"Si101–H238": 1.48, "Si109–H119": 1.52, "O224–H237": 0.99}, "broken_bonds_angstrom": {"Si112–H119": 2.17}}, {"eV_higher": 0.58, "net_spin_moment_mu_B": 1, "new_bonds_angstrom": {"Si101–Si102": 2.51, "Si101–O224": 1.79, "Si109–H238": 1.49, "Si111–H237": 1.52}, "broken_bonds_angstrom": {"Si92–Si101": 2.66, "Si102–Si111": 3.49}}, {"eV_higher": 0.7, "net_spin_moment_mu_B": 1, "new_bonds_angstrom": {"Si101–Si102": 2.5, "Si101–O224": 1.79, "Si102–H237": 1.5, "Si109–H238": 1.49}, "broken_bonds_angstrom": {"Si92–Si101": 2.68, "Si102–Si111": 3.44}}]}, "charge −2": {"r²SCAN": [{"eV_higher": 0.58, "net_spin_moment_mu_B": 0, "new_bonds_angstrom": {"Si101–H238": 1.5, "Si109–H119": 1.49, "O224–H237": 0.99}, "broken_bonds_angstrom": {"Si112–H119": 2.62}}, {"eV_higher": 0.63, "net_spin_moment_mu_B": 0, "new_bonds_angstrom": {"Si101–Si102": 2.5, "Si101–O224": 1.79, "Si109–H238": 1.49, "Si111–H237": 1.51}, "broken_bonds_angstrom": {"Si92–Si101": 2.76, "Si102–Si111": 3.4}}, {"eV_higher": 0.85, "net_spin_moment_mu_B": 0, "new_bonds_angstrom": {"Si101–Si102": 2.52, "Si101–O224": 1.79, "Si102–H237": 1.48, "Si109–H238": 1.49}, "broken_bonds_angstrom": {"Si92–Si101": 2.73, "Si102–Si111": 3.22}}]}}, "charges_tried_and_not_held_with_the_passivant": {"r²SCAN": {"+4": "a hole lay in the stack's own filled states, wholly or in part", "+3": "a hole lay in the stack's own filled states, wholly or in part"}}, "run_times": ["r²SCAN relaxation in our DFT code, 88 runs (235 to 237 atoms): 60 to 1,335 s each on 16 vCPUs (AMD EPYC, AMD EPYC 9755, AMD EPYC 9R45, Intel Xeon, Intel Xeon 6975P-C).", "search of the defect's forms with the learned potential PET-MAD, 6 runs (235 to 237 atoms): 259 to 443 s each on 16 vCPUs (AMD EPYC, Intel Xeon).", "r²SCAN single point with a search for lower states in our DFT code, 11 runs (235 to 237 atoms): 93 to 1,164 s each on 16 vCPUs (AMD EPYC, Intel Xeon).", "r²SCAN rough single points on the proposed forms in our DFT code, 19 runs (235 to 237 atoms): 27 to 181 s each on 16 vCPUs (AMD EPYC, AMD EPYC 9755, Intel Xeon, Intel Xeon 6975P-C).", "relaxations with a learned potential, and not DFT, 26 runs (235 to 237 atoms): 4 to 20 s each on one shared H100.", "r²SCAN relaxation in our DFT code, 72 runs (235 to 237 atoms): 10 to 32 s each on one H100.", "HSE06 relaxation in our DFT code, 4 runs (236 to 237 atoms): 244 to 1,183 s each on 16 vCPUs (AMD EPYC, Intel Xeon).", "HSE06 single point with a search for lower states in our DFT code (236 atoms): 29 s on one H200.", "HSE06 relaxation in our DFT code, 18 runs (235 to 237 atoms): 15 to 32 s each on one H100.", "HSE06 single point with a search for lower states in our DFT code, 10 runs (235 to 237 atoms): 29 to 46 s each on one H100.", "HISS single point with a search for lower states in our DFT code, 10 runs (235 to 237 atoms): 44 to 73 s each on one H100.", "HISS single point with a search for lower states in our DFT code (236 atoms): 48 s on one H200.", "TASK single point with a search for lower states in our DFT code, 10 runs (235 to 237 atoms): 12 to 22 s each on one H100.", "TASK single point with a search for lower states in our DFT code (236 atoms): 90 s on 16 vCPUs (AMD EPYC).", "r²SCAN single point with a search for lower states in our DFT code, 11 runs (237 atoms): 12 to 31 s each on one H100.", "r²SCAN displacements of hydrogen in our DFT code (237 atoms): 603 s on 16 vCPUs (Intel Xeon 6975P-C).", "HSE06 single point with a search for lower states in our DFT code, 3 runs (237 atoms): 713 to 1,080 s each on 32 vCPUs (Intel Xeon)."]}